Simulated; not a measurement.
{"formula": "MnScSe3", "space_group": "R-3", "property": "Bader charges", "method": {"name": "r²SCAN, with Bader's analysis of the density", "program": "our DFT code", "known_error": "In our tests on over 100 crystals, our DFT code's and VASP's mean charges of an element differed by 0.01 e in the median, and by about 0.3 e at most, in perchlorates, where our DFT code's match a calculation with all the electrons."}, "notes": ["A Bader charge is not an oxidation state: in a salt it's usually smaller, and in an alloy it also counts how the atoms share the space.", "Our own script averages the atoms' charges, and gives any maximum of the density on a bond between two like atoms of a non-metal or metalloid to those atoms.", "Electrons between the atoms, as in an electride, count as an atom's unless the density has a maximum there.", "The remaining notes are on the crystal's structure and ground state.", "Without a U, r²SCAN can turn an insulating sulfide or selenide with moments into a metal, as r²SCAN did GaV₄S₈ in our tests, though most such metals had no gap in HSE06 either.", "r²SCAN can give a metal moments that are too large, or that the real one lacks, and can choose the wrong order."], "caution": "The crystal's structure or ground state is in some doubt; see the notes after the results.", "structure": {"cell": {"a": 6.615, "c": 17.918}, "sites": [["Mn", "6c", 0, 0, 0.1579], ["Sc", "6c", 0, 0, 0.3442], ["Se", "18f", 0.0146, 0.3583, 0.419]], "relaxed_in": "r²SCAN", "starting_structure": "a calculated one from the Alexandria database"}, "values": {"mean_charges_e": {"Mn": 1.21, "Sc": 1.78, "Se": -1.0}, "mean_basin_volumes_Å3": {"Mn": 11.4, "Sc": 10.8, "Se": 30.3}}, "ground_state": {"method": "r²SCAN", "program": "our DFT code", "energy_above_hull_meV_per_atom": 96, "magnetic_order": "ferromagnetic"}, "notes_on_the_results": {"notes": ["The remaining notes are on the crystal's structure and ground state.", "The Mn ions lie on a symmetry axis and, by a rough count from the net moment, may have their d level partly filled, and no run started from a Jahn–Teller distortion that alternates from ion to ion. So r²SCAN could have missed a gap that needs such a distortion, or an order of the orbitals or charges."]}, "run_times": {"this_property": ["Our DFT code, r²SCAN single point with Bader charges (10 atoms, 432 k-points, spin-polarised): 37 s on 16 vCPUs (AMD EPYC)."]}}